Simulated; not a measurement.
{"formula": "Li6NBr3", "space_group": "Fm-3m", "property": "Bader charges", "method": {"name": "r²SCAN, with Bader's analysis of the density", "program": "our DFT code", "known_error": "In our tests on over 100 crystals, our DFT code's and VASP's mean charges of an element differed by 0.01 e in the median, and by about 0.3 e at most, in perchlorates, where our DFT code's match a calculation with all the electrons."}, "notes": ["A Bader charge is not an oxidation state: in a salt it's usually smaller, and in an alloy it also counts how the atoms share the space.", "Our own script averages the atoms' charges, and gives any maximum of the density on a bond between two like atoms of a non-metal or metalloid to those atoms.", "The remaining notes are on the crystal's structure and ground state.", "A real form can lie above another if it is made at high pressure or temperature. DFT can also misrank two forms, as r²SCAN puts rutile above anatase, and hcp Co above bcc.", "The gap in r²SCAN is typically 20 to 30% too narrow, by our tests."], "values": {"mean_charges_e": {"Li": 0.89, "N": -2.49, "Br": -0.95}, "mean_basin_volumes_Å3": {"Li": 4.0, "N": 28.8, "Br": 42.4}}, "structure": {"cell": {"a": 8.961}, "sites": [["Li", "24e", 0.2112, 0, 0], ["N", "4a", 0, 0, 0], ["Br", "4b", 0.5, 0.5, 0.5], ["Br", "8c", 0.25, 0.25, 0.25]], "relaxed_in": "r²SCAN", "starting_structure": "a calculated one from the Materials Project"}, "ground_state": {"method": "r²SCAN", "program": "our DFT code", "energy_above_hull_meV_per_atom": 60, "magnetic_order": "none"}, "notes_on_the_results": {"notes": ["The remaining notes are on the crystal's structure and ground state.", "Another structure of this formula, one from the Materials Project in space group Ibca, lies 52 meV per atom below the crystal."]}, "run_times": {"this_property": ["Our DFT code, r²SCAN single point with Bader charges (10 atoms, 6×6×6 k-mesh): 7 s on 4 vCPUs (AMD EPYC)."]}}